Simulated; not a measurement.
{"formula": "EuLuCuTe3", "space_group": "Cmcm", "property": "effective masses", "method": {"name": "r²SCAN+rVV10 without spin–orbit coupling or phonons, as the bare bands' conductivity masses, averaged over each edge's carriers at 300 K", "program": "The DFT code and BoltzTraP2 26.3.1", "known_error": "We have no test on magnets or on bands as narrow as its holes', whose masses depend strongly on the functional, and whose real carriers often hop as small polarons."}, "notes": ["A carrier's mass is the harmonic mean over directions.", "The distance to the next band is the least at one k-point, among the states within 0.1 eV of the edge.", "A density-of-states mass is that of one band with both spins which would hold as many carriers.", "The moments are held in their order, which a real crystal may have lost at 300 K. Another order, even of nearly the same energy, can halve or double a heavy mass.", "r²SCAN+rVV10 puts europium's filled 4f states too high, so the holes here may be theirs where a real crystal's aren't.", "Coordinates of k are in the reciprocal axes of the conventional cell.", "The remaining notes are on the crystal's structure and ground state.", "r²SCAN can make the volume of a compound of divalent Eu 5% too small.", "r²SCAN puts europium's filled 4f states too high, so the real gap may be much wider than r²SCAN's.", "The ground state's two gaps alone don't show whether spin–orbit coupling has inverted the bands.", "With spin–orbit coupling a gap in r²SCAN+rVV10 is usually too narrow, unless the bands are inverted, so it needn't be nearer the real one than the gap without.", "r²SCAN+rVV10 can choose the wrong magnetic order, or give one to a crystal that really has none."], "caution": "Some of these results are doubtful; see the notes after them.", "structure": {"cell": {"a": 4.257, "b": 14.195, "c": 11.074}, "sites": [["Eu", "4c", 0, 0.2434, 0.25], ["Lu", "4a", 0, 0, 0], ["Cu", "4c", 0, 0.5294, 0.25], ["Te", "4c", 0, 0.9192, 0.25], ["Te", "8f", 0, 0.3584, 0.5625]], "relaxed_in": "r²SCAN+rVV10", "starting_structure": "a calculated one from the Open Quantum Materials Database"}, "values": {"electron_mass_mₑ": 0.6, "electron_masses_by_direction_mₑ": {"along a": 0.32, "along c": 0.93, "along b": 1.3}, "electron_density_of_states_mass_mₑ": 0.65, "effective_density_of_conduction_states_at_300_K_per_cm3": 1.3e+19, "conduction_bottom_at": "near k = (0, 0.77, 0)", "distance_to_the_next_conduction_band_of_its_spin_eV": 0.3, "distance_to_the_conduction_bottom_of_the_other_spin_eV": 0.05, "hole_mass_mₑ": 15, "hole_masses_by_direction_mₑ": {"along a": 7.3, "along c": 33, "along b": 33}, "hole_density_of_states_mass_mₑ": 6.4, "effective_density_of_valence_states_at_300_K_per_cm3": 4.1e+20, "valence_top_at": "Γ", "distance_to_the_next_valence_band_of_its_spin_eV": 0.0, "distance_to_the_valence_top_of_the_other_spin_eV": 0.55}, "ground_state": {"method": "r²SCAN+rVV10", "program": "dft", "energy_above_hull_meV_per_atom": 0, "magnetic_order": "ferromagnetic", "kind_of_order_is_decided_in_this_method": false}, "notes_on_the_results": {"notes": ["Spin–orbit coupling, which is left out, takes much of r²SCAN+rVV10's gap, so the real masses may be far from these, and even several times lighter.", "HSE06 puts the conduction bottom at zone-boundary point k = (0, 1, 0), so the electrons' masses may differ from these.", "The gap of these bands, 0.18 eV, is well under HSE06's, 0.96, so their edges may be other states than the real ones, or have other shapes.", "The remaining notes are on the crystal's structure and ground state.", "The magnetic order is undecided, since the lowest states are too close to rank with confidence."]}, "run_times": {"this_property": ["r²SCAN+rVV10 single point with band energies, 7 runs (12 atoms, 160 k-points, spin-polarised): from 20 s (bands at 166 k-points) to 82 s (bands at 320 k-points) on 16 vCPUs, summing to 5.4 min.", "BoltzTraP2, band interpolation and Boltzmann transport (12 atoms, 18 bands, 480 irreducible k-points): 18 s on 4 vCPUs (Intel Xeon).", "Together these used 87 vCPU-minutes."]}}